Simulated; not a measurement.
{"formula": "Rb2SrCd2Te4", "space_group": "C2/m", "property": "spin–orbit splittings at the band edges", "method": {"name": "r²SCAN with spin–orbit coupling", "program": "dft", "known_error": "In our tests on 11 semiconductors with no atom heavier than tellurium, r²SCAN's split-off energies were typically 5% under the measured ones (in Carrier and Wei, arXiv:cond-mat/0403409), while its gaps are usually too narrow, and its spin splittings have had only one test against measurement (Sakano et al., arXiv:1205.3005)."}, "notes": ["The bands, and so the gap, were made self-consistent with spin–orbit coupling, with no atom moved.", "The crystal has an inversion, which with time reversal keeps every level twofold, so no band's spins are split.", "The remaining notes are on the crystal's structure and ground state.", "The gap in r²SCAN+rVV10 is typically 20 to 30% too narrow, by our tests.", "With spin–orbit coupling a gap in r²SCAN+rVV10 is usually too narrow, so it needn't be nearer the real one than the gap without."], "values": {"r²SCAN_gap_without_the_coupling_eV": 1.83, "r²SCAN_gap_with_the_coupling_eV": 1.66, "valence_top_at": "Γ", "conduction_bottom_at": "Γ", "valence_spin_splitting_meV": 0, "valence_spin_splitting_coefficient_α_eV_Å": 0, "conduction_spin_splitting_meV": 0, "conduction_spin_splitting_coefficient_α_eV_Å": 0}, "structure": {"cell": {"a": 17.48, "b": 4.637, "c": 8.754, "beta": 109.58}, "sites": [["Rb", "4i", 0.1247, 0, 0.5522], ["Sr", "2a", 0, 0, 0], ["Cd", "4i", 0.329, 0, 0.0207], ["Te", "4i", 0.2081, 0, 0.1901], ["Te", "4i", 0.4823, 0, 0.2517]], "relaxed_in": "r²SCAN+rVV10", "starting_structure": "a calculated one from the Alexandria database"}, "ground_state": {"method": "r²SCAN+rVV10", "program": "dft", "energy_above_hull_meV_per_atom": 0, "magnetic_order": "none"}, "notes_on_the_results": {"notes": ["Without the coupling, neither edge is a threefold level that lies clear of the other bands, so no split-off energy is given."]}, "run_times": {"this_property": ["r²SCAN single point, 2 runs (9 atoms): 13 s (36 k-points) and 34 s (135 k-points) on 4 vCPUs (Intel Xeon).", "r²SCAN single point with band energies, 4 runs (9 atoms, 36 k-points): from 17 s (bands at 15 k-points) to 41 s (bands at 64 k-points) on 4 vCPUs (Intel Xeon), summing to 1.8 min.", "r²SCAN+SOC single point with band energies (9 atoms, 36 k-points, with a search for the band edges over many further k-points): 8 s on 16 vCPUs (AMD EPYC).", "Together these used 12 vCPU-minutes."]}}